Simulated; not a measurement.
{"fragment": "CHCHCHCC", "formula": "C5H3", "covered_by": "Si*, 15 in the cell, or 13.0 a nm²", "face": "NiSi(111)", "about": "Part of a network of reactions for the thermal atomic layer deposition of NiSi on itself. The slab was cut from the crystal at rev-vdW-DF2's lattice (a = 5.156, b = 3.364, c = 5.600 Å), and is 8.2 Å thick, with its lowest 57% of atoms held and Ni and Si outermost. In rev-vdW-DF2 it had the lowest surface energy, by only 1 to 3%, of 39 endings of 9 low-index faces that aren't polar, each in its smallest cell, at chemical potentials midway between those of the film's equilibria with its two neighbouring solids. In rev-vdW-DF2's tests of this slab with Cl, CO and an adatom, a finer k-mesh than the energies' moved an energy of adsorption by up to 0.01 eV (0.8%), a wider cell (where the site was the same) by 0.009 eV (0.7%), and more held layers by 0.03 eV (2.3%), where the percentages are of those energies' mean size.", "method": "Plane-wave PAW DFT in our DFT code. rev-vdW-DF2 made the structures and vibrations, from starts that learned potentials proposed, and r²SCAN+rVV10, optB88-vdW and RPBE are single points on those structures. optB88-vdW is close kin to rev-vdW-DF2, so their agreement shows little. RPBE has no dispersion, so it binds large fragments too weakly, to the slab and to each other. A star marks what is adsorbed. Energies are electronic, with no zero-point energy unless they say so. PET-MAD ran with D3 dispersion. The slab is Ni42Si48, with its lowest 51 atoms held, in a cell of 1.16 nm² by 27.5 Å, with a dipole correction. Its k-mesh is 2×2 shifted for structures and 3×3 shifted for energies, which are extrapolated from a Gaussian smearing of 0.2 eV. Each energy had a search for lower electronic states. rev-vdW-DF2's also tested for a magnet, and the other methods have spin only where it found one. In a bond or a structure the slab's atoms are marked (s) and the layer's (l), and z is from the slab's highest atom under the layer alone. Atoms count as bonded within 1.22 times the sum of their covalent radii plus 0.1 Å, and hollows of different stacking aren't told apart. Wavenumbers are with the slab held still, so by the reduced mass the stretch of a bond to one of its atoms is too low, by up to about half where that atom is much the lighter. The layer is held still too, so the stretch of a heavy atom's bond to one of its light atoms can be several times too low. The layer serves as the surface. Its atoms stay near their places in the lowest arrangement found in which all touch the slab, and none of the slab's moves by over about 1.8 Å. Each energy is taken against that layer alone. Whatever the equation names is added to the whole layer. Whether such a layer would form, or last at a process's temperature, isn't tested here.", "the_layer_alone_in_rev-vdW-DF2": {"copies_by_their_bonds": {"Si to 2 Si": 6, "Si to 2 Ni and 1 Si": 3, "Si to 1 Ni and 2 Si": 3, "Si to 1 Ni and 1 Si": 3}, "contacts_of_bonding_length_between_copies": {"Si–Si": 21}}, "known_errors": ["Against 9 binding energies of H, O and small molecules on Ru, Rh and Ir, derived from measurements, the mean absolute error was 0.33 eV (29% of the mean size) in rev-vdW-DF2, 0.49 (43%) in r²SCAN+rVV10, 0.33 (29%) in optB88-vdW and 0.29 (25%) in RPBE. In rev-vdW-DF2, all of them were too strong. RPBE's error is mostly that of NH₃ and two alkanes, which it binds too weakly or not at all. In rev-vdW-DF2, 7 differences between them of over 0.2 eV (0.61 on average) were 25% off, and 100% had the right sign. So rev-vdW-DF2 missed our pass mark (0.2 eV and 25%, with differences under 50% off and 85% right in sign). Trends between faces are barely tested. No measured case had a halogen, a precursor or a large ligand, or was on Mo or a compound.", "That check is of clean faces. Among spectators only two values were checked, water's binding among O on Ru and CO's barrier to burning among O on Rh (with 0.44 of a layer, against the measured 0.5), and the mean absolute error was 0.18 eV (20% of the mean size) in rev-vdW-DF2, 0.33 (37%) in r²SCAN+rVV10, 0.18 (21%) in optB88-vdW and 0.27 (30%) in RPBE. These are too few for a pass.", "A lower arrangement may exist. A fragment that is no step's reactant has seldom had such a start.", "Of 161 random states and tops on covered faces, a search twice as long from another seed found one lower by over 0.1 eV for 29 (18%), by 1.12 eV at most, and only a higher one for 25. It found one for 1 of the 2 that had none.", "In 14 random cases with no spin in the narrower cells, VASP's r²SCAN+rVV10 gave the saddles' heights over their two ends within 0.008 eV of this program's on average (1.0% of their mean size), and 0.04 eV at worst."], "search": "The learned potential PET-MAD relaxed 112 starts, and then 96 changes to the lowest. Another learned potential relaxed the lowest again, with more starts. DFT relaxed 3 of the proposed structures.", "reaction": "5 CH4(g) → CHCHCHCC* + 8.5 H2(g)", "its_energy_eV": {"covered": {"rev-vdW-DF2": 6.55, "r²SCAN+rVV10": 7.39, "optB88-vdW": 6.39, "RPBE": 8.02, "range": "1.63 eV, 23% of their mean size (1.00 eV without RPBE)", "signs": "agree"}, "clean": {"rev-vdW-DF2": 6.03, "r²SCAN+rVV10": 6.62, "optB88-vdW": 6.0, "RPBE": 7.57}}, "rise_from_the_clean_face_eV": {"rev-vdW-DF2": 0.52, "r²SCAN+rVV10": 0.77, "optB88-vdW": 0.39, "RPBE": 0.45, "range": "0.38 eV, 71% of their mean size (0.38 eV without RPBE)", "signs": "agree"}, "in_rev-vdW-DF2": {"bonded": "C to 2 Si; C to 1 Si (×2)", "bonded_on_the_clean_face": "C to 2 Si; C to 1 Ni and 1 Si; C to 1 Ni; C to 1 Si", "bonds_to_the_slab_Å": {"C1–Si(l)": [1.82], "C1–Si(s)": [1.84], "C2–Si(l)": [1.89], "C7–Si(l)": [1.84]}, "own_bonds_Å": {"C1–C2": 1.41, "C2–C3": 1.4, "C3–H4": 1.09, "C3–C5": 1.42, "C5–H6": 1.1, "C5–C7": 1.38, "C7–H8": 1.09}, "bader_charge_e": -2.99, "bader_charges_e": {"C1": -1.53, "C2": -0.7, "C3": -0.03, "H4": 0.01, "C5": -0.01, "H6": 0.02, "C7": -0.78, "H8": 0.03}, "work_function_eV": {"the_layer_alone": 4.43, "with_it": 4.29}, "structure_Å": "C1 0.00 0.00 1.82; C2 1.14 -0.02 2.66; C3 1.16 -0.18 4.05; H4 2.13 -0.20 4.55; C5 -0.01 -0.26 4.86; H6 0.17 -0.31 5.94; C7 -1.31 -0.23 4.41; H8 -2.11 -0.27 5.15; Si(s) 0.20 -0.09 -0.01; Si(l) -1.63 -0.24 2.60; Si(l) 2.65 0.34 1.60"}, "run_times": ["a search for a fragment's layers with the learned potential PET-MAD (111 atoms): 1,681 s on 16 vCPUs (AMD EPYC).", "anneals by molecular dynamics, and relaxations with a learned potential, and not DFT (105 atoms): 44 s on one shared H100.", "relaxations with a learned potential, and not DFT, 2 runs (105 to 113 atoms): 4 to 29 s each on one shared H100.", "rev-vdW-DF2 relaxation of a slab in our DFT code, 7 runs (105 to 113 atoms): 53 to 216 s each on 16 vCPUs (AMD EPYC, Intel Xeon).", "rev-vdW-DF2 single point on a slab in our DFT code, with a search for lower electronic states, 4 runs (105 to 113 atoms): 46 to 740 s each on 16 vCPUs (AMD EPYC, Intel Xeon).", "a search for a fragment's poses with the learned potential PET-MAD (113 atoms): 779 s on 16 vCPUs (AMD EPYC).", "r²SCAN+rVV10 single point on a slab in our DFT code, with a search for lower electronic states, 2 runs (105 to 113 atoms): 185 to 355 s each on 16 vCPUs (AMD EPYC, Intel Xeon).", "optB88-vdW single point on a slab in our DFT code, with a search for lower electronic states, 2 runs (105 to 113 atoms): 111 to 140 s each on 16 vCPUs (Intel Xeon).", "RPBE single point on a slab in our DFT code, with a search for lower electronic states, 2 runs (105 to 113 atoms): 66 to 162 s each on 16 vCPUs (Intel Xeon).", "rev-vdW-DF2 force constants of an adsorbate by finite differences in our DFT code, 2 runs (113 atoms): 818 to 1,485 s each on 16 vCPUs (Intel Xeon)."]}